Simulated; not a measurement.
{"formula": "Li2MgTi9O20", "space_group": "Pm", "property": "orbital make-up of the electronic states", "method": {"name": "r²SCAN, with Löwdin's projections of the states", "program": "our DFT code", "known_error": "In our tests on 61 crystals, our DFT code and VASP agreed within 0.05 eV on a centre and 1 point on a share nine times in ten, but another choice of orbitals often changes a share by 10 to 60% of itself, and typically moves a centre by 0.1 eV, or by 0.3 for an early metal's d and 0.7 for a metal's p."}, "notes": ["Our DFT code projects the states on free atoms' orbitals, made orthogonal by Löwdin's method, and our own script averages over energy, so counts and shares are approximate.", "A shell's centre is the mean energy of the middle 80% of its filled states, over all its element's atoms, and its marks are the means around their 10% and 90% points. Its count includes its share of the bonds, so a formally empty shell has one too.", "What a shell has below the lowest energy that is counted, as in the 2s bands of N, O and F, is left out, so its count can be short.", "Energies are from the valence-band top, and states are counted down to −12 eV. A shell may have gaps between its marks, so its centre is a mean and needn't be a level. Weight in a distant band can pull a mark far out, and the centre too.", "The shares of the highest filled and the lowest empty state are means over any states that are degenerate with them. Those within 0.3 eV can differ, since a flatter band nearby can outweigh that state.", "The rest of the states lies in shells that aren't named, such as most elements' outer s, or in no orbital, as between the atoms. Most metals' empty p shells aren't projected on, so their neighbours' counts and shares take in part of that weight.", "The remaining notes are on the crystal's structure and ground state.", "In a wide-gap oxide of Ti, V, Nb, Ta, Mo or W, the gap in r²SCAN is typically 0 to 15% below the measured edge of absorption, by our tests."], "values": {"filled_shells": {"Ti 3d": {"electrons_per_atom": 1.9, "centre_eV": -3.03, "lower_mark_eV": -4.3, "upper_mark_eV": -1.2}, "O 2p": {"electrons_per_atom": 4.9, "centre_eV": -2.2, "lower_mark_eV": -4.1, "upper_mark_eV": -0.5}}, "shares_within_0.3_eV_of_the_valence_band_top_percent": {"O 2p": 95, "Ti 3d": 3, "the rest": 2}, "shares_within_0.3_eV_of_the_conduction_band_bottom_percent": {"Ti 3d": 92, "O 2p": 7, "the rest": 1}, "shares_of_the_highest_filled_state_percent": {"O 2p": 96, "Ti 3d": 3, "the rest": 1}, "shares_of_the_lowest_empty_state_percent": {"Ti 3d": 96, "O 2p": 3, "the rest": 1}}, "structure": {"cell": {"a": 5.186, "b": 9.951, "c": 7.407, "beta": 109.87}, "sites": [["Li", "1a", 0, 0, 0], ["Li", "1b", 0.0578, 0.5, 0.3093], ["Mg", "1a", 0.4765, 0, 0.4971], ["Ti", "1b", 0.5732, 0.5, 0.8024], ["Ti", "2c", 0.0816, 0.3109, 0.975], ["Ti", "2c", 0.4847, 0.1789, 0.8335], ["Ti", "2c", 0.5793, 0.3153, 0.4627], ["Ti", "2c", 0.9762, 0.1822, 0.3333], ["O", "1a", 0.093, 0, 0.295], ["O", "1a", 0.5982, 0, 0.7944], ["O", "1b", 0.458, 0.5, 0.5311], ["O", "1b", 0.9257, 0.5, 0.9943], ["O", "2c", 0.2098, 0.1417, 0.923], ["O", "2c", 0.2554, 0.3154, 0.2411], ["O", "2c", 0.3069, 0.1883, 0.5577], ["O", "2c", 0.3509, 0.3716, 0.8744], ["O", "2c", 0.7056, 0.1361, 0.425], ["O", "2c", 0.7427, 0.3165, 0.7464], ["O", "2c", 0.8059, 0.1987, 0.0588], ["O", "2c", 0.8486, 0.3627, 0.3818]], "relaxed_in": "r²SCAN", "starting_structure": "a calculated one from the Materials Project"}, "ground_state": {"method": "r²SCAN", "program": "our DFT code", "energy_above_hull_meV_per_atom": 1, "magnetic_order": "none"}, "run_times": {"this_property": ["Our DFT code, r²SCAN single point with density of states (32 atoms, 60 k-points, 576-point k-mesh for the density of states): 4.1 min on 16 vCPUs (Intel Xeon)."]}}